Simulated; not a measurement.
{"formula": "C29H32N4O4", "space_group": "I-4", "property": "effective masses", "method": {"name": "r²SCAN+rVV10 without spin–orbit coupling or phonons, as the bare bands' conductivity masses, averaged over each edge's carriers at 300 K", "program": "The DFT code and BoltzTraP2 26.3.1"}, "notes": ["A carrier's mass is the harmonic mean over directions.", "The distance to the next band is the least at one k-point, among the states within 0.1 eV of the edge.", "A density-of-states mass gives the effective density of states at 300 K, and can lie under the conductivity mass where a band isn't parabolic.", "Coordinates of k are in the reciprocal axes of the conventional cell.", "The remaining notes are on the crystal's structure and ground state.", "In a crystal of molecules, the gap in r²SCAN+rVV10 was typically 35 to 45% narrower than by G₀W₀ in our tests."], "structure": {"cell": {"a": 12.533, "c": 8.123}, "sites": [["C", "2a", 0, 0, 0], ["C", "8g", -0.0023, 0.1012, 0.1045], ["C", "8g", 0.0539, 0.7242, 0.312], ["C", "8g", 0.0684, 0.649, 0.4364], ["C", "8g", 0.0994, 0.825, 0.3278], ["C", "8g", 0.1288, 0.6714, 0.577], ["C", "8g", 0.1601, 0.8484, 0.467], ["C", "8g", 0.1756, 0.7728, 0.5889], ["H", "8g", -0.0103, 0.1704, 0.0228], ["H", "8g", -0.005, 0.2963, 0.2067], ["H", "8g", 0.0211, 0.3751, 0.8175], ["H", "8g", 0.0301, 0.5719, 0.4249], ["H", "8g", 0.0719, 0.1086, 0.1747], ["H", "8g", 0.072, 0.1928, 0.5197], ["H", "8g", 0.1111, 0.2995, 0.7197], ["H", "8g", 0.2229, 0.7927, 0.6966], ["O", "8g", 0.0901, 0.9053, 0.2149], ["N", "8g", 0.0998, 0.3639, 0.7926]], "relaxed_in": "r²SCAN+rVV10", "starting_structure": "a measured one from the Crystallography Open Database"}, "values": {"electron_mass_mₑ": 9.9, "electron_masses_by_direction_mₑ": {"in the ab plane": 7.2, "along c": 40}, "electron_density_of_states_mass_mₑ": 12, "effective_density_of_conduction_states_at_300_K_per_cm3": 1e+21, "conduction_bottom_at": "zone-boundary point k = (0.5, 0.5, 0.5)", "distance_to_the_next_conduction_band_eV": 0.0, "hole_mass_mₑ": 19, "hole_masses_by_direction_mₑ": {"in the ab plane": 36, "along c": 9.8}, "hole_density_of_states_mass_mₑ": 13, "effective_density_of_valence_states_at_300_K_per_cm3": 1.1e+21, "valence_top_at": "near k = (0, 0, 0.62)", "distance_to_the_next_valence_band_eV": 0.0}, "ground_state": {"method": "r²SCAN+rVV10", "program": "dft", "energy_above_hull_meV_per_atom": 192, "magnetic_order": "none"}, "notes_on_the_results": {"on_the_method": {"known_error": "We have no test on crystals of molecules or on bands as narrow as its electrons' and holes', whose masses depend strongly on the functional, and whose real carriers often hop as small polarons."}}, "run_times": {"this_property": ["r²SCAN+rVV10 single point with band energies, 6 runs (69 atoms, 3×3×3 k-mesh): from 12 s (bands at 2 k-points) to 3.0 min (bands at 320 k-points) on 16 vCPUs (Intel Xeon), summing to 9.2 min.", "BoltzTraP2, band interpolation and Boltzmann transport (69 atoms, 8 bands, 124 irreducible k-points): 4 s on 4 vCPUs (AMD EPYC).", "Together these used 2.4 vCPU-hours."]}}